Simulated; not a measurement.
{"property": "capture of carriers at a defect's level", "host": "germanium", "formula": "Ge", "space_group": "Fd-3m", "defect": "Ag on a site of Ge", "symbol": "Ag_Ge", "level": "(0/-1)", "series": ["Capture at the levels of Ag_Ge in germanium", "Capture at the (0/-1) level of Ag_Ge in germanium, alone and with a neighbouring defect", "Capture at the (0/-1) level of defects on a site of Ge in germanium", "Capture at the (0/-1) level of Ag on a group-IV site, in several hosts"], "method": "Every value is calculated by DFT, and not measured, in our plane-wave PAW DFT code. Each is under its method's name: the screened hybrid HSE06; DD-r²SCAN, which is r²SCAN with a share of 1/ε∞ = 0.065 of unscreened exact exchange; the middle-range hybrid HISS; or plain r²SCAN, whose gap is too narrow. The cell has 216 sites, on the measured lattice (at 298 K, doi:10.1107/S0021889875010965), with a shifted 2×2×2 k-mesh and smooth cutoffs centred on 360 eV (HSE06 and HISS) and 420 eV (DD-r²SCAN and r²SCAN). The defect's runs and the band edges take large frozen cores for Ge. Each charge's start came from a search of many sites, shapes and spins in r²SCAN and HSE06. HSE06 relaxed those starts. To find two states that a downhill path joins, one charge's structure is then given the other charge and relaxed. Each method relaxed both states at those spins, and followed each along the line through the minima, with closed shells kept unpolarised. Lower electronic states were searched for at both minima's structures, and not at the other points. The points take a looser SCF tolerance than the default, which moved a test's energy by under 0.2 meV. Where the carrier leaves its orbital on the defect, the difference of the two curves is extended as a straight line. Levels have Kumagai and Oba's correction (Phys. Rev. B 89, 195205), and count from that method's own band edges. Cross-sections follow Alkauskas, Yan and Van de Walle (Phys. Rev. B 90, 075202), on each method's anharmonic curves. All take HSE06's electron–phonon coupling with the bands within 26 meV of the edge, uncorrected for the cell's charge, and a point charge's Sommerfeld factor at HSE06's harmonic mean mass. That analysis is by our own code. There is no spin–orbit coupling, dispersion term, vibrational entropy or narrowing of the gap by vibrations.", "lab_check": {"result": "This kind missed most of the marks that were set before it was compared with measurements. Only its levels passed. The figures are HSE06's, mostly for Si, Ge and GaN, and no gate oxide or silicon nitride was checked.", "levels": "Passed in HSE06 and DD-r²SCAN, and missed in the other two. 55 of 57 were found, and missed by 0.13 eV on average (10% of the gap), and by up to 0.67. DD-r²SCAN's missed by 0.13, HISS's by 0.18 and r²SCAN's by 0.28. Differences within a host missed by 0.14 eV, which is 90% of their mean size, though those over 0.2 eV had the right sign in 93% of pairs. The only three in oxides (Ga₂O₃ and ZnO) were all about 0.4 eV too shallow (34 to 71% of their depth). HSE06's gaps of GaN and AlN are 8% too narrow, and the other hybrids' 5 to 16% too wide. Oxides' gaps may be further off.", "relaxation_energies": "Missed. 20 were too large by 0.17 eV on average (53% of the measured mean), as an offset and not a factor, and the other hybrids' were larger still. In GaN about 0.07 eV of that comes from how the measured ones are defined. Changes within a host were good to 28%, and those over 0.1 eV had the right sign in 96% of pairs. Ten phonon energies were 37% too low, largely as they leave out the ions beyond the cell.", "light": "Missed. All 16 energies were too low, by 0.45 eV on average (17%; DD-r²SCAN's missed by 12% and HISS's by 11%) and by up to 1.3 in ZnO, though changes over 0.2 eV within a host all had the right sign. Ten widths in GaN were within 11% on average, but their order was unreliable.", "cross_sections": "Missed badly. 30 of 44 got a value. The 16 that release under three times their relaxation energy were off by a median factor of 10, and by up to 10⁵. The other 14 were off by a median factor of about 6,000, and by up to 10¹⁰ or more, nearly all too low, as were all 7 at attractive centres.", "barriers": "Missed. The cross-sections' own had a value for only 11, which missed by 0.02 eV on average, or as much as their size. Of the 16 classical barriers on the curves, 8 were under 0.1 eV, and the rest were 0.12 to 2.3 eV. So a high barrier or a small cross-section here doesn't show that the real capture is slow."}, "known_error": "A random sample, of 69 levels of 25 defects, was repeated in HSE06 in a cell about twice as large, at one k-point. In gaps over 2 eV the levels moved by 0.3% of the gap on average, the relaxation energies by 1.5% of their mean and the barriers by 5% of theirs. In narrower gaps those were 1.3%, 7% and 27%, the last mostly in a few cases. Cross-sections typically moved under twofold, but at worst by over 10⁵ (in Ge). By the later, fuller set of those repeats, about one in nine distances between the minima, and one in seven Huang–Rhys factors, moved by 10% or more. Searching 26 crossings in all coordinates changed their barriers by about 20% of their mean, and lowered 5 by over 0.1 eV. In a small cell, VASP's HSE06 repeated 172 sums of the two relaxation energies to 0.3% of their mean in the wider gaps, and to 0.5% in the narrower. In one more it ended in another electronic state, and was 55% higher. A barrier that rests on an extended curve is rough. Searching 47 defects again, with three times the random moves, found a state that was over 0.1 eV lower at 5 of their 154 stable charges (3%), all in oxides.", "definitions": "Q is the mass-weighted distance along the straight line from the higher charge's minimum (x = 0) to the lower's (x = 1). A charge's relaxation energy is its energy at the other's structure above its own minimum. Its phonon energy is from the cell's curvature along Q about that minimum, and its Huang–Rhys factor counts the phonons in its relaxation. A barrier on the curves is the least classical energy at which the two states meet, with the carrier at its band's edge. Tunnelling or a crossing off the line can make a real activation energy far lower, and a repulsive centre's field adds to it. Marcus's is (released − λ)²/4λ, for the mean relaxation energy λ, where the two are within twofold. A capture is inverted if it releases more than the final charge's relaxation energy. Light's energies are vertical ones, between the level and that band's edge. They're given where they lie in the gap and both charges keep the carrier on the defect, and don't show that it glows. A width is at half height, for a Gaussian. It takes one vibration along the line for all those in the cell, and so is narrower than they would give wherever soft and stiff ones both take part. A cross-section is for direct capture by many phonons alone, into one final structure, and is the coefficient over √(3kT/m), with the density-of-states mass. It leaves out capture through excited or hydrogen-like states, other vibrations, Auger capture and light, so a real one can be far larger. The carrier is taken to be in its band, though many oxides trap holes by themselves. A host's atom between the sites, with an empty site beside it, has sometimes just swung aside by about 1 Å, with its bonds whole. A small v is a vacancy.", "notes_with_values_in_HSE06_unless_they_name_another_method": ["Some of these results are doubtful; see the notes after them."], "band_gap_eV": {"HSE06": 0.79, "DD-r²SCAN": 0.7, "HISS": 1.06, "r²SCAN": 0.45}, "level_above_valence_band_eV": {"HSE06": 0.25, "DD-r²SCAN": 0.24, "HISS": 0.34, "r²SCAN": 0.18}, "distance_between_the_minima_u½Å": {"HSE06": 2.17, "DD-r²SCAN": 2.51, "HISS": 2.39, "r²SCAN": 1.93}, "longest_move_of_an_atom_Å": {"HSE06": 0.08, "DD-r²SCAN": 0.09, "HISS": 0.11, "r²SCAN": 0.07}, "states": [{"charge": 0, "net_spin_μB": 1, "structure_in_HSE06": "One Ag lies on a 4-fold site of Ge, with 4 Ge at 2.49 Å.", "relaxation_energy_eV": {"HSE06": 0.05, "DD-r²SCAN": 0.05, "HISS": 0.07, "r²SCAN": 0.02}, "phonon_energy_meV": {"HSE06": 10, "DD-r²SCAN": 9, "HISS": 11, "r²SCAN": 9}, "Huang_Rhys_factor": {"HSE06": 4.6, "DD-r²SCAN": 5.1, "HISS": 6.8, "r²SCAN": 2.8}}, {"charge": -1, "net_spin_μB": 2, "structure_in_HSE06": "One Ag lies on a 4-fold site of Ge, with 4 Ge at 2.47 Å.", "relaxation_energy_eV": {"HSE06": 0.06, "DD-r²SCAN": 0.05, "HISS": 0.08, "r²SCAN": 0.04}, "phonon_energy_meV": {"HSE06": 10, "DD-r²SCAN": 7, "HISS": 12, "r²SCAN": 8}, "Huang_Rhys_factor": {"HSE06": 6.5, "DD-r²SCAN": 8.1, "HISS": 6.6, "r²SCAN": 4.3}}], "electron_capture": {"reaction": "Ag_Ge(0) + e⁻ → Ag_Ge(-1)", "centre": "neutral", "energy_released_eV": {"HSE06": 0.54, "DD-r²SCAN": 0.46, "HISS": 0.73, "r²SCAN": 0.26}, "barrier_on_the_curves_eV": {"HSE06": 0.93, "DD-r²SCAN": 0.76, "HISS": "not found, as too few points count", "r²SCAN": 0.24}, "Marcus's_barrier_eV": {"HSE06": 1.09, "DD-r²SCAN": 0.87, "HISS": 1.35, "r²SCAN": 0.45}, "emitted_light_eV": {"HSE06": 0.48, "DD-r²SCAN": 0.41, "HISS": 0.65, "r²SCAN": 0.23}, "its_width_at_0_K_eV": {"HSE06": 0.06, "DD-r²SCAN": 0.05, "HISS": 0.05, "r²SCAN": 0.05}, "absorbed_light_that_frees_the_carrier_eV": {"HSE06": 0.58, "DD-r²SCAN": 0.51, "HISS": 0.8, "r²SCAN": 0.29}, "doubts_on_the_cross_section": "In HSE06 the capture releases over three times its relaxation energy, where one vibration gives far too little, and other routes usually take over. The coupling along the line is very weak, as it is where symmetry forbids it, so other vibrations, or a band just past the edge, may carry the capture. The coupling is that of one of several orbitals of nearly the same energy, so the carrier's own may differ.", "direct_multiphonon_cross_section_at_300_K_cm²": {"HSE06": "under 1e-24", "DD-r²SCAN": "under 1e-24", "r²SCAN": 4e-21}, "in_HSE06": {"coupling_eV_per_u½Å": 0.0002, "coupling_taken_at": "Ag_Ge(-1)", "Sommerfeld_factor_at_300_K": 1.0}}, "hole_capture": {"reaction": "Ag_Ge(-1) + h⁺ → Ag_Ge(0)", "centre": "attractive", "energy_released_eV": {"HSE06": 0.25, "DD-r²SCAN": 0.24, "HISS": 0.34, "r²SCAN": 0.18}, "barrier_rests_on_an_extended_curve_in": "HSE06, DD-r²SCAN, HISS and r²SCAN", "barrier_on_the_curves_eV": {"HSE06": "0.1 to 0.3, by where the extension begins", "DD-r²SCAN": 0.32, "HISS": 0.4, "r²SCAN": 0.24}, "Marcus's_barrier_eV": {"HSE06": 0.18, "DD-r²SCAN": 0.19, "HISS": 0.21, "r²SCAN": 0.19}, "emitted_light_eV": {"HSE06": 0.21, "DD-r²SCAN": 0.2, "HISS": 0.26, "r²SCAN": 0.16}, "its_width_at_0_K_eV": {"HSE06": 0.04, "DD-r²SCAN": 0.04, "HISS": 0.06}, "absorbed_light_that_frees_the_carrier_eV": {"HSE06": 0.31, "DD-r²SCAN": 0.29, "HISS": 0.42, "r²SCAN": 0.22}, "doubts_on_the_cross_section": "An attractive centre often captures much faster through its hydrogen-like states.", "direct_multiphonon_cross_section_at_300_K_cm²": {"DD-r²SCAN": 5.4e-17, "HISS": 4.1e-18, "r²SCAN": 4e-16}, "its_range_among_the_hybrids_in_decades": 1.1, "in_HSE06": {"coupling_eV_per_u½Å": 0.02, "coupling_taken_at": "Ag_Ge(0)", "Sommerfeld_factor_at_300_K": 3.2}}, "agreement_between_methods": {"the_level_lies": {"in the gap's lower half": "HSE06, DD-r²SCAN, HISS and r²SCAN"}, "the_lower_barrier_on_the_curves_is": {"the hole's": "DD-r²SCAN", "neither, within 0.05 eV or both too high": "r²SCAN"}, "the_electron's_capture_is": {"inverted": "HSE06, DD-r²SCAN, HISS and r²SCAN"}, "the_hole's_capture_is": {"inverted": "HSE06, DD-r²SCAN, HISS and r²SCAN"}, "range_of_λ_among_the_hybrids_as_percent_of_its_mean": 48}, "atoms_in_HSE06": {"orbital_that_takes_the_carrier": "By Löwdin's projections at x = 0.5 and one k-point, which can make like atoms differ, it has 17% on Ge3 (mostly p), 10% on Ge1 (mostly p), 6% on Ge2 (mostly p) and 6% on Ag1 (mostly d), and 20% on the half of the atoms that is furthest from the defect.", "bonds_and_near_distances_that_change_most_Å_from_0_to_-1": ["Ge1–Ge5 2.442 → 2.426", "Ge6–Ge2 2.442 → 2.427", "Ge4–Ge8 2.442 → 2.427", "Ge3–Ge7 2.442 → 2.427", "Ge4–Ag1 2.487 → 2.472", "Ge9–Ge2 2.412 → 2.427"], "columns": "atom | place at x = 0, in Å from the defect's middle | move to x = 1, in Å | moments at x = 0 and 1, in μB", "nearest_atoms": ["Ag1 | 0.00 0.00 0.00 | 0.00 0.00 0.00 | 0.12 0.28", "Ge1 | 1.51 1.44 1.34 | -0.03 -0.04 0.05 | 0.08 0.16", "Ge2 | -1.51 -1.44 1.34 | 0.03 0.04 0.06 | 0.07 0.16", "Ge3 | 1.51 -1.44 -1.35 | -0.03 0.04 -0.05 | 0.08 0.16", "Ge4 | -1.51 1.44 -1.35 | 0.03 -0.04 -0.05 | 0.07 0.16", "Ge5 | 2.85 0.01 2.81 | 0.01 0.00 0.03 | 0.01 0.02", "Ge6 | -2.85 -0.01 2.81 | -0.01 -0.01 0.03 | 0.01 0.02", "Ge7 | 2.85 -0.01 -2.81 | 0.01 0.00 -0.03 | 0.01 0.02", "Ge8 | -2.85 0.01 -2.81 | -0.01 0.01 -0.03 | 0.01 0.02", "Ge9 | -2.90 -2.88 -0.01 | 0.04 0.04 0.02 | 0.02 0.02"]}, "curves_in_HSE06": {"columns": "x | Q in u½Å | the cell's energy in eV above its own minimum, of Ag_Ge(0) | of Ag_Ge(-1). Brackets mark a point that the curve leaves out, as one charge's electrons are changing their state there or before it, and a dash one that wasn't obtained.", "points": ["-6.04 | -13.11 | 2.599 | (3.264)", "-4.50 | -9.77 | 1.406 | 2.025", "-3.04 | -6.61 | 0.618 | 1.083", "-1.62 | -3.51 | 0.165 | 0.444", "0.00 | 0.00 | 0.000 | 0.062", "0.25 | 0.54 | 0.003 | 0.034", "0.50 | 1.08 | 0.013 | 0.015", "0.75 | 1.63 | 0.028 | 0.004", "1.00 | 2.17 | 0.046 | 0.000", "2.53 | 5.50 | (0.111) | 0.078", "5.64 | 12.24 | – | 0.906", "6.60 | 14.31 | – | 1.403", "8.32 | 18.06 | – | 2.599"]}, "host_crystal": {"primitive_cell_Å": ["0.0000 2.8289 -2.8289", "-2.8285 -2.8288 0.0000", "0.0000 2.8289 2.8289"], "supercell_matrix": [[3, 6, 3], [3, 0, 3], [3, 0, -3]], "nearest_image_Å": 17, "means_over_directions_in_HSE06": {"optical_permittivity": 15.36, "static_permittivity": 15.4}, "masses_of_one_band_and_valley_in_HSE06": {"electron": {"density_of_states": 0.21, "harmonic_mean": 0.12}, "hole": {"density_of_states": 0.39, "harmonic_mean": 0.077}}}, "notes_on_the_results": {"notes_with_values_in_HSE06_unless_they_name_another_method": ["In the search for starts Ag_Ge(0) had another spin within 0.1 eV, so its spin is undecided.", "Ag_Ge(-1) has parallel spins that are shared among several atoms, which a hybrid's single determinant may favour too much.", "In the search for starts Ag_Ge(-1) had another spin within 0.1 eV, so its spin is undecided.", "In r²SCAN the carrier changes its orbital on the defect between the minima. The curves keep to one orbital, so barriers beyond that change are less sure.", "In r²SCAN the carrier's orbital reaches across much of the cell, so its values may depend on the cell's size."]}, "run_times": ["HSE06 relaxation and search for lower electronic states in our DFT code, 3 runs (216 atoms): 46 to 75 s each on one H200.", "HSE06 in our DFT code: both charges' relaxations, the points of both curves, and the searches for lower electronic states (216 atoms): 428 s on one H200.", "HSE06 relaxation of the perfect supercell, and band edges in the primitive cell, in our DFT code (216 atoms): 15 s on one H100.", "HSE06 electron–phonon couplings with the band edges in our DFT code (216 atoms): 334 s on one H200.", "DD-r²SCAN in our DFT code: both charges' relaxations, the points of both curves, and the searches for lower electronic states (216 atoms): 887 s on one H200.", "DD-r²SCAN relaxation of the perfect supercell, and band edges in the primitive cell, in our DFT code (216 atoms): 24 s on one H200.", "HISS in our DFT code: both charges' relaxations, the points of both curves, and the searches for lower electronic states (216 atoms): 837 s on one H200.", "HISS relaxation of the perfect supercell, and band edges in the primitive cell, in our DFT code (216 atoms): 36 s on one H200.", "r²SCAN in our DFT code: both charges' relaxations, the points of both curves, and the searches for lower electronic states (216 atoms): 6,626 s on 32 vCPUs (Intel Xeon).", "r²SCAN relaxation of the perfect supercell, and band edges in the primitive cell, in our DFT code (216 atoms): 103 s on 32 vCPUs (AMD EPYC)."]}